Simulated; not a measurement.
{"material": "amorphous Ba₃₀Si₃₀Zr₂₂La₁₈ oxide", "family": "optical oxide films and glasses", "design": {"base": "Ba", "second": "La", "second_percent": 18, "third": "Zr", "third_percent": 22, "fourth": "Si", "fourth_percent": 30}, "nominal_atomic_percent": {"Ba": 11.49, "La": 6.9, "O": 61.69, "Si": 11.49, "Zr": 8.43}, "method": "One cell of this glass, which learned potentials quenched from the melt and DFT then relaxed. One cell's values scatter about the glass's. Springs kept the hot anions from pairing. So fast a quench leaves more disorder than a real glass has, and the composition may really crystallise or unmix. VASP then calculated the cells in r²SCAN+rVV10 at one k-point, without spin. A cell counts as relaxed if no force is over 0.15 eV/Å. A learned potential proposes how the ions follow a strain or a field, and directions in which it slides are pinned. That can leave one cell's modulus a fifth too high. The moduli are Voigt's averages, an upper bound. Neighbours are counted within 1.32 times the cation's usual distance to its three nearest anions, and their means are over the cations. The mean bond length averages each kind of bond's median. The formation energy is from the elements' crystals and molecules, whose runs had their own cutoff and k-meshes, with no correction. The electrons' responses are plain r²SCAN's. The spectrum is of independent electrons on a finer mesh, with the empty bands raised by HSE06's shift. Tauc's line is fitted where α is 30,000 to 200,000 per cm, and no gap is given where it ends well below the cells' lowest transitions. The index is at 633 nm, from ε∞ in a finite field, with that spectrum's dispersion.", "check_against_measurements": {"summary": "Against measurements on dense films and bulk glasses of oxides and oxynitrides, this method's mean error, and its root-mean-square error in a change, were: density 1% low and 5% (45 cases); Young's modulus 18% low and 21% (29 cases); index 1% high and 3% (34 cases); dielectric constant κ 3% low and 37% (76 cases); Tauc gap 13% low and 23% (31 cases, and 1 with no value). Over amorphous materials of all sorts, they were 1% high and 2% for 50 bond lengths, and 1% high and 13% for 53 coordination numbers. No formation energy or thermal conductivity was compared.", "properties": {"density": {"bar": "met", "least_change_taken_as_resolved": "12%"}, "Young's modulus": {"bar": "missed, with an error in a change of 21% (23% among films), against a bar of 11% and 64% for predicting no change", "least_change_taken_as_resolved": "26%"}, "refractive index": {"bar": "missed, with an error in a change of 4.1% among films, against a bar of 3.5% and 19% for predicting no change", "least_change_taken_as_resolved": "7%"}, "dielectric constant κ": {"bar": "missed, with an error in a change of 37% (45% among films), against a bar of 15% and 90% for predicting no change", "least_change_taken_as_resolved": "57%"}, "Tauc gap": {"bar": "missed, with an error in a change of 23%, against a bar of 9% and 39% for predicting no change", "least_change_taken_as_resolved": "26%"}, "mean bond length": {"bar": "missed, with an error in a change of 2.7% among films, against a bar of 2% and 22% for predicting no change", "least_change_taken_as_resolved": "4%"}, "mean coordination number": {"bar": "missed, with an error in a change of 13% (15% among films), against a bar of 10% and 69% for predicting no change", "least_change_taken_as_resolved": "17%"}}}, "atoms_in_the_cell": {"Ba": 11, "La": 8, "O": 63, "Si": 11, "Zr": 9}, "density_g_per_cm3": 5.006, "youngs_modulus_gpa": 60.098, "mean_coordination": 6.154, "mean_bond_length_angstrom": 2.361, "formation_energy_ev_per_atom": -3.431, "static_dielectric_constant": 14.844, "refractive_index": 1.878, "tauc_gap_ev": 5.634, "bulk_modulus_gpa": 71.394, "shear_modulus_gpa": 22.1, "electronic_dielectric_constant": 3.443, "hse06_gap_between_levels_at_gamma_ev": 5.347, "failures": [], "structure_from_the_learned_potential": {"cubic_cell_side_angstrom": 11.678, "positions_angstrom": {"Ba": [[0.901, 1.243, 4.321], [10.073, 9.134, 10.453], [8.683, 3.112, 0.488], [8.916, 1.456, 9.237], [8.507, 6.121, 2.881], [3.343, 9.762, 2.354], [2.62, 4.847, 7.853], [2.166, 8.257, 6.433], [3.686, 1.085, 6.682], [7.114, 4.772, 6.5], [0.266, 0.275, 0.39]], "La": [[11.162, 5.258, 9.946], [0.073, 7.496, 2.024], [5.387, 3.567, 2.8], [9.095, 10.269, 2.903], [3.231, 10.34, 9.729], [7.471, 0.793, 5.749], [6.124, 8.455, 0.088], [9.503, 8.318, 6.497]], "O": [[9.179, 0.943, 4.016], [8.148, 11.445, 7.737], [10.522, 8.87, 4.289], [2.834, 7.435, 0.206], [0.309, 7.241, 11.046], [3.271, 0.219, 4.205], [6.017, 2.251, 7.448], [8.806, 4.833, 9.956], [11.138, 5.573, 3.296], [5.536, 1.698, 4.428], [1.649, 5.593, 1.492], [10.696, 2.425, 2.387], [5.424, 8.675, 9.257], [10.783, 9.62, 7.922], [2.906, 3.285, 5.75], [4.62, 10.423, 11.664], [7.58, 10.456, 10.344], [4.379, 2.8, 0.211], [5.282, 6.378, 10.373], [6.344, 5.218, 3.956], [2.04, 11.06, 7.93], [5.618, 10.77, 3.878], [8.0, 7.277, 10.938], [4.666, 0.824, 2.092], [9.208, 6.065, 5.478], [6.359, 3.195, 9.923], [3.032, 4.909, 10.936], [6.894, 7.797, 4.175], [5.562, 10.869, 6.783], [10.744, 4.744, 0.496], [1.394, 8.7, 3.739], [8.043, 10.249, 5.025], [8.289, 3.309, 3.115], [7.141, 8.777, 7.127], [11.543, 7.123, 6.475], [5.059, 7.934, 2.056], [1.269, 2.703, 0.7], [7.339, 10.192, 1.248], [6.688, 4.447, 0.948], [9.341, 11.674, 0.338], [9.867, 8.432, 1.557], [10.433, 3.139, 4.84], [1.497, 9.594, 11.401], [6.929, 0.945, 0.116], [0.572, 10.519, 5.571], [4.593, 6.512, 7.702], [5.334, 0.661, 9.492], [11.213, 1.432, 6.756], [8.835, 2.617, 6.866], [4.39, 8.241, 4.934], [2.249, 8.137, 9.339], [1.651, 5.544, 5.417], [3.908, 2.852, 9.027], [9.632, 7.026, 8.879], [1.042, 3.547, 9.577], [3.789, 5.119, 3.968], [11.674, 10.802, 2.939], [2.848, 0.776, 10.916], [4.352, 5.432, 1.334], [11.167, 0.215, 9.538], [7.058, 6.443, 8.585], [1.613, 3.618, 3.515], [11.076, 4.153, 7.067]], "Si": [[2.969, 5.835, 0.615], [8.343, 6.375, 9.64], [4.78, 0.461, 3.684], [1.685, 8.06, 10.842], [10.389, 2.806, 6.479], [0.221, 9.747, 4.191], [2.499, 4.395, 4.639], [7.796, 11.241, 0.108], [9.556, 2.443, 3.57], [5.512, 7.043, 8.881], [5.443, 2.242, 8.955]], "Zr": [[11.15, 5.549, 5.439], [4.858, 0.754, 0.069], [6.678, 10.275, 8.338], [5.352, 4.503, 11.216], [2.452, 2.824, 10.757], [6.218, 9.326, 5.283], [0.061, 11.289, 7.748], [0.326, 4.05, 1.915], [5.088, 6.843, 3.685]]}}, "structure_relaxed_by_dft": {"cubic_cell_side_angstrom": 11.644, "positions_angstrom": {"Ba": [[0.893, 1.232, 4.295], [10.038, 9.111, 10.409], [8.638, 3.063, 0.499], [8.905, 1.556, 9.194], [8.461, 6.101, 2.84], [3.399, 9.691, 2.421], [2.606, 4.873, 7.866], [2.174, 8.279, 6.434], [3.66, 1.096, 6.679], [7.102, 4.743, 6.442], [0.261, 0.261, 0.413]], "La": [[11.095, 5.206, 9.862], [0.081, 7.512, 2.013], [5.336, 3.56, 2.762], [9.063, 10.251, 2.9], [3.199, 10.306, 9.698], [7.446, 0.8, 5.728], [6.081, 8.4, 0.064], [9.44, 8.286, 6.471]], "O": [[9.191, 0.935, 4.026], [8.101, 11.472, 7.75], [10.487, 8.814, 4.248], [2.841, 7.426, 0.189], [0.305, 7.175, 10.989], [3.27, 0.206, 4.203], [6.03, 2.237, 7.418], [8.754, 4.79, 9.867], [11.104, 5.575, 3.257], [5.507, 1.735, 4.444], [1.641, 5.586, 1.472], [10.684, 2.398, 2.37], [5.376, 8.665, 9.229], [10.704, 9.609, 7.892], [2.917, 3.309, 5.769], [4.593, 10.384, 0.01], [7.549, 10.391, 10.341], [4.371, 2.791, 0.216], [5.216, 6.337, 10.275], [6.338, 5.168, 3.948], [2.023, 11.011, 7.899], [5.663, 10.781, 3.899], [7.943, 7.217, 10.896], [4.673, 0.844, 2.102], [9.183, 6.026, 5.457], [6.392, 3.119, 9.925], [2.994, 4.891, 10.864], [6.897, 7.728, 4.315], [5.51, 10.857, 6.775], [10.703, 4.661, 0.456], [1.406, 8.676, 3.742], [8.035, 10.215, 5.041], [8.272, 3.29, 3.109], [7.114, 8.802, 7.169], [11.508, 7.133, 6.453], [5.136, 7.859, 2.087], [1.31, 2.681, 0.736], [7.294, 10.128, 1.271], [6.685, 4.458, 0.924], [9.313, 11.599, 0.399], [9.84, 8.423, 1.521], [10.436, 3.151, 4.812], [1.444, 9.547, 11.349], [6.909, 0.924, 0.122], [0.527, 10.5, 5.56], [4.563, 6.553, 7.591], [5.338, 0.615, 9.439], [11.217, 1.453, 6.734], [8.826, 2.623, 6.821], [4.361, 8.303, 4.897], [2.24, 8.088, 9.282], [1.652, 5.554, 5.413], [3.937, 2.854, 9.02], [9.582, 7.008, 8.833], [1.014, 3.48, 9.542], [3.777, 5.133, 3.949], [11.638, 10.76, 2.92], [2.853, 0.761, 10.878], [4.345, 5.4, 1.28], [11.128, 0.222, 9.52], [7.011, 6.429, 8.518], [1.617, 3.612, 3.52], [11.06, 4.169, 7.058]], "Si": [[2.957, 5.817, 0.578], [8.292, 6.342, 9.578], [4.783, 0.479, 3.695], [1.669, 8.017, 10.785], [10.386, 2.82, 6.452], [0.215, 9.71, 4.181], [2.501, 4.401, 4.642], [7.769, 11.179, 0.133], [9.55, 2.436, 3.558], [5.468, 7.044, 8.806], [5.46, 2.212, 8.926]], "Zr": [[11.13, 5.554, 5.413], [4.844, 0.741, 0.081], [6.632, 10.318, 8.368], [5.35, 4.48, 11.156], [2.438, 2.797, 10.73], [6.194, 9.318, 5.338], [0.04, 11.264, 7.719], [0.326, 4.044, 1.905], [5.108, 6.822, 3.748]]}}, "run_times": ["melt and quench on the learned potential PET-MAD-S 1.6 (with VASP's single points, to correct its pressure), 6 runs (97 to 104 atoms): 3,847 to 7,412 s each on 4 vCPUs (AMD EPYC, Intel Xeon).", "r²SCAN+rVV10 relaxation in VASP, 6 runs (97 to 104 atoms): 471 to 2,283 s each on 16 vCPUs (AMD EPYC, Intel Xeon).", "r²SCAN response to a field in VASP, 4 runs (97 to 104 atoms): 1,619 to 5,652 s each on 16 vCPUs (AMD EPYC, Intel Xeon).", "r²SCAN+rVV10 force constants in VASP, 4 runs (97 to 104 atoms): 1,097 to 1,646 s each on 16 vCPUs (AMD EPYC).", "r²SCAN+rVV10 elastic constants in VASP, 6 runs (97 to 104 atoms): 1,005 to 2,730 s each on 16 vCPUs (AMD EPYC).", "HSE06 levels in VASP, 4 runs (97 to 104 atoms): 403 to 542 s each on 16 vCPUs (AMD EPYC).", "r²SCAN optical spectrum in VASP, 4 runs (97 to 104 atoms): 1,519 to 3,029 s each on 16 vCPUs (AMD EPYC, Intel Xeon)."]}